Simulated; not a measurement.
{"formula": "CsCaF3", "space_group": "Pm-3m", "property": "point defect", "of": {"defect": "Ba on Cs's site"}, "method": {"name": "HSE06 supercell at one k-point, with the atoms held where r²SCAN left them after a search in PBEsol, and corrected for its size", "program": "VASP 6.6.1, with our DFT code for the band gap and the permittivities, and pydefect 0.10.1 for the correction"}, "notes": ["Charges from +1 to −1 were calculated, in a supercell of 50 atoms whose images lie 10.1 Å apart. There, at one mean-value k-point, away from Γ, VASP relaxed ten defect structures with PBEsol, and then, with r²SCAN, the best at each charge that the defect held. A relaxation stops, often at its first step in the second functional, once it is predicted to gain under 4 meV more in the first or 8 meV in the second, and that gain is counted. One that runs out of steps may have up to 50 meV left. The size correction (after Kumagai and Oba) uses a static permittivity of 8.1.", "Only the nearest neighbours are listed, so longer bonds may be left out.", "The remaining notes are on the crystal's structure and ground state.", "The gap of a halide in r²SCAN is typically 25 to 35% too narrow, by our tests."], "caution": "Some of these results are doubtful; see the notes after them.", "values": {"host_band_gap_eV": 9.24, "stable_charges": [1, 0], "further_charges_may_be_stable": true, "transition_levels": [{"charges": "+1/0", "above_valence_band_eV": null, "below_conduction_band_eV": null}]}, "structure": {"cell": {"a": 4.517}, "sites": [["Cs", "1a", 0, 0, 0], ["Ca", "1b", 0.5, 0.5, 0.5], ["F", "3c", 0, 0.5, 0.5]], "relaxed_in": "r²SCAN", "starting_structure": "a calculated one from the Materials Project"}, "ground_state": {"method": "r²SCAN", "program": "our DFT code", "energy_above_hull_meV_per_atom": 0, "magnetic_order": "none"}, "notes_on_the_results": {"notes": ["VASP then ran HSE06 on two of the defect's structures and on the perfect cell, with the atoms held. Those are the states that were stable in r²SCAN or might become so, and the hybrid hasn't tested any other charge. The valence-band top is the perfect cell's highest level, moved by r²SCAN's step from its k-point to the true top, and the gap of 9.2 eV is HSE06's by our DFT code.", "As the Fermi level rises through the gap, the defect's charge goes from +1 to 0. (+1/0) isn't settled: at a charge of 0, the study in r²SCAN, with self-interaction taken out, traps its electron, and the hybrid binds it less than that study does, and by under 0.6 eV if at all, on a structure from that study. It isn't known whether the defect can turn negative.", "Counting from the valence-band top, the study from r²SCAN's energies, in the same gap, has (+1/0) at 8.19 eV. That study's energy at a charge of 0 isn't plain r²SCAN's, whose self-interaction tends to spread a carrier. The trapped electron's energy is taken from its orbital, as calculated in the same structure without that carrier.", "At a charge of +1, it has 12 F at 2.94 to 3.01 Å, where Cs had 12 F at 3.19 Å.", "With self-interaction taken out, the study in r²SCAN traps an electron 1.05 eV from the conduction-band bottom, at a charge of 0. Methods can differ by half an eV or more on such a carrier, even on one structure.", "These further numbers aren't settled. A state at a charge of 0 isn't counted, since a carrier is bound less than in r²SCAN with its self-interaction taken out. If it is counted, then by HSE06's own states, at +1 and 0, (+1/0) lies 0.11 eV below the conduction-band bottom.", "No starting structure put a second electron into the first one's distortion, so a state with two may lie lower than any here, which would deepen its level or add one.", "HSE06 often makes so wide a gap too narrow, by a few tenths of an eV or, in the widest, by over 2 eV, so levels may lie further from one edge or both than is given, and one just inside the true gap may be missed."], "on_the_method": {"known_error": "Twenty donors' levels were 0.13 eV from measured ones on average, but the eight deeper than 0.1 eV were 0.3 off and the worst 1.2."}}, "run_times": {"this_property": ["Our DFT code, r²SCAN single point (5 atoms, 5×5×5 k-mesh): 4 s on 4 vCPUs (Intel Xeon).", "Our DFT code, HSE06 single point with band energies (5 atoms, 54 k-points, bands at 1 k-point): 6 s on 16 vCPUs (AMD EPYC).", "Our DFT code, r²SCAN single point with band energies (5 atoms, 256 k-points, bands at 4 k-points): 5 s on 4 vCPUs (Intel Xeon).", "Our DFT code, r²SCAN DFPT Γ-point phonons, permittivity and Born charges with their ground state (5 atoms, 5×5×5 k-mesh, further k-points of its own for the field's response): 15 s on 4 vCPUs (AMD EPYC).", "pydefect, finite-size charge corrections, 16 runs: 1 to 3 s each on 4 vCPUs (AMD EPYC), summing to 18 s.", "Its runs, timed or not, include those on the perfect crystal, and the semilocal search for the defect's structures."]}}